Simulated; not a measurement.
{"formula": "MgSiO3", "space_group": "R-3", "property": "point defect", "of": {"defect": "N on O's site"}, "method": {"name": "r²SCAN supercell at one k-point, searched from several starting structures in PBEsol, relaxed in VASP, given its energies by single points in our DFT code, corrected for its size, and set against HSE06's band edges", "program": "VASP 6.6.1 for the supercells' structures, with our DFT code for their energies, our DFT code for the band edges and the permittivity, and pydefect 0.10.1 for the correction", "known_error": "Twenty-four acceptors' levels were 0.26 eV from measured ones on average, and mostly too deep; formation energies were 0.5 eV off for Schottky and Frenkel pairs, nearly all in halides, and a like calculation of neutral oxygen vacancies was 0.8 eV off. All those tests but the oxygen vacancies' had VASP's energies for the supercells, and not our DFT code's. The cells weren't relaxed again in our DFT code, which would usually change the energies only slightly. A capture's relaxation and emission peak are more sensitive to that."}, "notes": ["Charges from +3 to −1 were calculated, in a supercell of 80 atoms whose images lie 9.5 Å apart. There, at one mean-value k-point, away from Γ, VASP relaxed 18 defect structures with PBEsol, and then, with r²SCAN, the best at each charge that the defect held. A relaxation stops, often at its first step in the second functional, once it is predicted to gain under 4 meV more in the first or 8 meV in the second, and that gain is counted. One that runs out of steps may have up to 50 meV left. The size correction (after Kumagai and Oba) uses a static permittivity of 9.2 to 9.3 by axis.", "The remaining notes are on the crystal's structure and ground state.", "The gap in r²SCAN is typically 20 to 30% too narrow, by our tests."], "caution": "Some of these results are doubtful; see the notes after them.", "values": {"host_band_gap_eV": 8.13, "stable_charges": [3, 2, 0, -1], "transition_levels": [{"charges": "+3/+2", "above_valence_band_eV": null, "below_conduction_band_eV": null}, {"charges": "+2/0", "above_valence_band_eV": 1.67, "below_conduction_band_eV": 6.46}, {"charges": "0/-1", "above_valence_band_eV": 3.3, "below_conduction_band_eV": 4.84}], "formation_energy_with_fermi_level_at_valence_band_top_eV": {"+3": null, "+2": null, "+1": null, "0": 2.76, "-1": 6.06}, "formation_energy_with_fermi_level_in_mid_gap_eV": 1.99, "growth_for_these_energies": {"favours_the_defect": "most", "chemical_potentials_from_elements_at_0_K_eV": {"N": -1.03, "O": -3.68}, "in_equilibrium_with": ["the phases into which the crystal would decompose, in its place", "N₂ gas at 1000 K and 1 bar", "solid SiO₂ from the Materials Project", "solid Si₂ON₂ from the Materials Project"]}, "unpaired_electrons": {"+3": null, "+2": null, "0": 1, "-1": 0}, "capture_of_a_carrier": {"charge_before": 0, "captures": "electron", "zero_phonon_line_eV": 4.84, "relaxation_energy_eV": null, "mean_phonon_energy_meV": null, "huang_rhys_factor": null, "classical_barrier_to_nonradiative_capture_eV": null, "emission_peak_if_radiative_eV": null, "emission_width_at_300_K_eV": null}}, "structure": {"cell": {"a": 4.731, "c": 13.562}, "sites": [["Mg", "6c", 0, 0, 0.1404], ["Si", "6c", 0, 0, 0.3422], ["O", "18f", 0.0113, 0.3807, 0.9264]], "relaxed_in": "r²SCAN", "starting_structure": "a calculated one from the Materials Project"}, "ground_state": {"method": "r²SCAN", "program": "our DFT code", "energy_above_hull_meV_per_atom": 109, "magnetic_order": "none"}, "notes_on_the_results": {"notes": ["Aligned by the mean electrostatic potential, HSE06's valence-band top lies 0.89 eV below r²SCAN's, and its conduction-band bottom 0.16 eV above r²SCAN's, whose gap is 7.09 eV with the supercell's settings. Unless it is said below, a deep level stays put while those edges move, so its depth changes by that edge's shift.", "The formation energies and levels are from single points in our DFT code with r²SCAN, at the same k-point, on the structures that VASP relaxed: the perfect cell's and the defect's at charges of +3, +2, +1, 0 and −1. The elements' energies are our DFT code's too, as the chemical potentials are. The structures, the spins, the orbitals that decide which states count and the relaxation that follows a capture are VASP's. So are r²SCAN's own gap and band edges above, and the energy by which the perfect crystal traps a carrier, which therefore compares only roughly with the energies here.", "The level (+2/0) takes more than one electron at once, but a charge between may be stable, so a negative U isn't shown.", "At a charge of −1, it has 2 Si at 1.72 to 1.77 Å and 2 Mg at 1.97 to 2.08 Å, where O had 2 Si at 1.76 to 1.83 Å and 2 Mg at 1.99 to 2.17 Å. At a charge of 0, with one unpaired electron and 74% of the atoms' spin on one N, it has 2 Si at 1.79 to 1.84 Å and 2 Mg at 2.04 to 2.22 Å, where O had 2 Si at 1.76 to 1.83 Å and 2 Mg at 1.99 to 2.17 Å. At a charge of +2, with one unpaired electron and 69% of the atoms' spin on one N, it has 1 O at 1.43 Å, 1 Si at 1.89 Å and 2 Mg at 2.13 to 2.18 Å, where O had 2 Si at 1.76 to 1.83 Å and 2 Mg at 1.99 to 2.17 Å (of which 1 Si is now 2.69 Å away), and lies 0.7 Å off the site, and one O atom has moved 0.9 Å towards the defect's site. At a charge of +3, it has 2 O at 1.45 to 1.59 Å, 1 Si at 1.84 Å and 1 Mg at 2.14 Å, where O had 2 Si at 1.76 to 1.83 Å and 2 Mg at 1.99 to 2.17 Å (of which 1 Mg is now 2.53 Å away and 1 Si is now 3.06 Å away), and lies 1.0 Å off the site, and one O atom has moved 1.0 Å towards the defect's site.", "These energies put the crystal 102 meV per atom above its competing phases of other formulas, so it is taken as level with them, which narrows the chemical potentials' range or fixes them.", "At a charge of 0 the defect can capture an electron from the conduction-band bottom, which frees 4.84 eV. The energy that the atoms then give to phonons is too sensitive to the small forces that were left on the initial structure, so it isn't given, and nor is what follows from it. Any error in HSE06's gap passes into these energies.", "N₂ and O₂ are taken as no richer than at 1000 K and 1 bar, and all else is at 0 K. With the Fermi level near enough to the valence-band top, or less than 2.07 eV below the conduction-band bottom, its energy is below zero, so it would form until it had pushed the Fermi level back. No growth is in equilibrium with so unstable a crystal. Its own atoms' chemical potentials are on average 0.10 eV higher than those that are used, and one element's may be many times that, which would shift the formation energies, but not the levels.", "The size correction reaches 1.8 eV, so the energy at a charge of +3 is less sure. The level (+3/+2) lies inside r²SCAN's own valence band, and would leave the gap if it moved with that edge to HSE06's. By this method, the last hole at a charge of +3 is bound hardly more deeply, if at all, than one that traps itself in the perfect crystal, which gains 0.93 eV with its self-interaction avoided. So it may belong or pass to the host, and that charge may not be stable. Only the nearest neighbours are listed, so longer bonds may be left out. HSE06 often makes so wide a gap too narrow, by a few tenths of an eV or, in the widest, by over 2 eV, so levels may lie further from one edge or both than is given, and one just inside the true gap may be missed. The edges' error also passes into the formation energies of charged states, and of those with a shallow or localised carrier.", "With two or more holes, this defect may have a lower structure than the search found, since the atoms around it can then bond or move in more ways than were tried. So the values that this is likeliest to change aren't given, and the others are for the structures that were found.", "The remaining notes are on the crystal's structure and ground state.", "The crystal lies 109 meV per atom above another structure of this formula, a measured one (COD 1548551) in space group P2_1/c."]}, "run_times": {"this_property": ["Our DFT code, r²SCAN single point (10 atoms, 100 k-points): 5 s on 4 vCPUs (AMD EPYC).", "Our DFT code, HSE06 single point with band energies (10 atoms, 4×4×4 k-mesh, bands at 1 k-point): 11 s on 16 vCPUs (AMD EPYC).", "Our DFT code, r²SCAN single point with band energies (10 atoms, 6×6×6 k-mesh, bands at 4 k-points): 7 s on 4 vCPUs (AMD EPYC).", "Our DFT code, r²SCAN DFPT Γ-point phonons, permittivity and Born charges with their ground state (10 atoms, 100 k-points, further k-points of its own for the field's response): 11 s on 16 vCPUs (AMD EPYC).", "pydefect, finite-size charge corrections, 22 runs: 2 to 3 s each on 4 vCPUs, summing to 48 s.", "Our DFT code, r²SCAN single point, 6 runs (80 atoms, 1 k-point): from 17 s (charged cell) to 44 s (spin-polarised) on 4 vCPUs (Intel Xeon), summing to 3.2 min.", "Its runs, timed or not, include those on the perfect crystal, and any on an element, but not those behind its hull of competing phases."]}}